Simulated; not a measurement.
{"formula": "InSeBr", "space_group": "P2_1/c", "property": "Bader charges", "method": {"name": "r²SCAN+rVV10, with Bader's analysis of the density", "program": "our DFT code", "known_error": "In our tests on over 100 crystals, our DFT code's and VASP's mean charges of an element differed by 0.01 e in the median, and by about 0.3 e at most, in perchlorates, where our DFT code's match a calculation with all the electrons."}, "notes": ["A Bader charge is not an oxidation state: in a salt it's usually smaller, and in an alloy it also counts how the atoms share the space.", "Our own script averages the atoms' charges, and gives any maximum of the density on a bond between two like atoms of a non-metal or metalloid to those atoms.", "The remaining notes are on the crystal's structure and ground state.", "The gap in r²SCAN+rVV10 is typically 20 to 30% too narrow, by our tests."], "caution": "The crystal's structure or ground state is in some doubt; see the notes after the results.", "structure": {"cell": {"a": 6.888, "b": 7.635, "c": 7.028, "beta": 112.71}, "sites": [["In", "4e", -0.0291, 0.1278, 0.2722], ["Se", "4e", 0.2374, 0.6203, 0.9745], ["Br", "4e", 0.2629, 0.1225, 0.0154]], "relaxed_in": "r²SCAN+rVV10", "starting_structure": "a calculated one, made by putting other elements into a structure from the Materials Project or the Crystallography Open Database and relaxing it with the learned potential PET-OMat"}, "values": {"mean_charges_e": {"In": 1.29, "Se": -0.7, "Br": -0.6}, "mean_basin_volumes_Å3": {"In": 17.0, "Se": 33.2, "Br": 35.0}}, "ground_state": {"method": "r²SCAN+rVV10", "program": "our DFT code", "energy_above_hull_meV_per_atom": 0, "magnetic_order": "none"}, "notes_on_the_results": {"notes": ["The remaining notes are on the crystal's structure and ground state.", "The crystal's relaxation moved far from the starting structure."]}, "run_times": {"this_property": ["Our DFT code, r²SCAN+rVV10 single point with Bader charges (12 atoms, 120 k-points): 17 s on 16 vCPUs (Intel Xeon)."]}}